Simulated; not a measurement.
{"formula": "Cr4SiSe8", "space_group": "F-43m", "property": "lattice thermal conductivity", "of": {"temperature_K": 600}, "method": {"name": "the phonons' Boltzmann equation with three-phonon, four-phonon and isotope scattering but none by spins, and wave-like tunnelling between branches, on forces from r²SCAN", "program": "The DFT code, phono3py 4.13 and FourPhonon 1.3, with our own scripts for the force constants", "known_error": "In our test of r²SCAN near 300 K on 44 crystals that are bonded in three dimensions, it lay typically 13% above single crystals' measured values and 50% above polycrystals', and one in ten was off by a factor of 2. None of those was a metal or a magnet, or held hydrogen."}, "notes": ["The crystal is taken as perfectly ordered, and any mixing of its elements on one kind of site, as in a solid solution, would usually lower the conductivity, and greatly if their masses differ widely.", "The conductivity is a mean over directions, for the perfect lattice as it is at 0 K, whether or not that survives to this temperature.", "The strongest bonds set the cubic forces' share, which says little of a loosely held atom.", "The carriers' medians are weighted by the heat that each mode carries, and that of the free path needn't be the product of the other two. These medians follow whichever modes still carry the heat, so more scattering can raise them.", "Branches are counted from the lowest at each wavevector.", "The phonons' mesh has 729 wavevectors, and a listed mode's share of the heat is that of all its equivalent wavevectors together. The modes nearest Γ also stand for the longer waves that the mesh misses, so their shares, and those of the lowest frequencies, depend on the mesh.", "Tunnelling between branches is in the conductivity, and is left out of the shares of the heat and of the medians.", "An element's sites are numbered in the order in which the structure lists them.", "The heat capacity and the diffusivity too are the vibrations' alone.", "Wavevectors q are in the reciprocal axes of the conventional cell.", "The remaining notes are on the crystal's structure and ground state.", "r²SCAN can choose the wrong magnetic order, or give one to a crystal that really has none."], "caution": "Some of these results are doubtful; see the notes after them.", "values": {"conductivity_W_per_m_K": 3.7, "isotopically_pure_conductivity_W_per_m_K": 3.7, "conductivity_in_100_nm_grains_W_per_m_K": 2.2, "frequency_below_which_heat_is_carried_in_100_nm_grains_cm-1": {"50%": 49, "90%": 93}, "percent_of_heat_by_the_lowest_three_branches_in_100_nm_grains": 87, "lattice_thermal_diffusivity_mm2_per_s": 2.0, "isochoric_heat_capacity_MJ_per_m3_K": 1.87, "heat_carriers": {"median_free_path_nm": 66, "median_speed_km_per_s": 2.3, "median_lifetime_ps": 26, "percent_of_heat_capacity_that_carries_half_the_heat": 0.71}, "frequency_below_which_heat_is_carried_cm-1": {"50%": 39, "90%": 74}, "percent_of_heat_by_frequency_cm-1": {"0 to 20": 16, "20 to 40": 35, "40 to 60": 31, "60 to 80": 11, "80 to 100": 2, "100 to 120": 2, "over 120": 4}, "percent_of_heat_by_branch": {"1": 26, "2": 37, "3": 29, "4": 1, "5": 1, "6": 1, "7 to 39": 5}, "modes_that_carry_the_most_heat": [{"branch": 3, "at": "q = (1/9, 1/9, 1/9)", "equivalent_wavevectors": 8, "frequency_cm-1": 27, "speed_km_per_s": 4.3, "lifetime_ps": 62, "percent_of_heat": 9.3}, {"branch": 3, "at": "q = (1/3, 1/9, 1/9)", "equivalent_wavevectors": 24, "frequency_cm-1": 49, "speed_km_per_s": 3.7, "lifetime_ps": 19, "percent_of_heat": 4.5}, {"branch": 1, "at": "q = (2/9, 0, 0)", "equivalent_wavevectors": 6, "frequency_cm-1": 18, "speed_km_per_s": 2.4, "lifetime_ps": 130, "percent_of_heat": 4.3}, {"branch": 2, "at": "q = (2/9, 0, 0)", "equivalent_wavevectors": 6, "frequency_cm-1": 18, "speed_km_per_s": 2.4, "lifetime_ps": 130, "percent_of_heat": 4.3}, {"branch": 2, "at": "q = (2/9, 2/9, 0)", "equivalent_wavevectors": 12, "frequency_cm-1": 25, "speed_km_per_s": 2.5, "lifetime_ps": 66, "percent_of_heat": 3.9}, {"branch": 1, "at": "q = (1/3, 1/9, 1/9)", "equivalent_wavevectors": 24, "frequency_cm-1": 28, "speed_km_per_s": 2.2, "lifetime_ps": 45, "percent_of_heat": 3.9}, {"branch": 1, "at": "q = (1/9, 1/9, 1/9)", "equivalent_wavevectors": 8, "frequency_cm-1": 14, "speed_km_per_s": 2.3, "lifetime_ps": 81, "percent_of_heat": 3.5}, {"branch": 2, "at": "q = (1/9, 1/9, 1/9)", "equivalent_wavevectors": 8, "frequency_cm-1": 14, "speed_km_per_s": 2.3, "lifetime_ps": 81, "percent_of_heat": 3.5}], "heat_capacity_weighted_anharmonic_linewidth_percent_of_frequency": 2.0, "cubic_forces_at_classical_thermal_displacements_percent_of_harmonic": 24, "four_phonon_percent_of_heat_carrying_phonons_scattering": 7, "tunnelling_percent_of_conductivity": 4}, "structure": {"cell": {"a": 10.414}, "sites": [["Cr", "16e", 0.3825, 0.3825, 0.3825], ["Si", "4a", 0, 0, 0], ["Se", "16e", 0.1294, 0.1294, 0.1294], ["Se", "16e", 0.6183, 0.6183, 0.6183]], "relaxed_in": "r²SCAN", "starting_structure": "a calculated one, made by putting other elements into a structure from the Materials Project or the Crystallography Open Database and relaxing it with the learned potential PET-OMat"}, "ground_state": {"method": "r²SCAN", "program": "dft", "energy_above_hull_meV_per_atom": 40, "magnetic_order": "antiferromagnetic"}, "notes_on_the_results": {"notes": ["The force constants were fitted to the forces in 30 randomly displaced supercells, without the long-range forces of Born charges, which couldn't be calculated.", "The forces are those of the antiferromagnetic state that was calculated, at 0 K. Its spins then have less symmetry than the crystal, so the fit averages the force constants over their domains, and misses the harmonic forces by 2.0%. Heat that the spins carry is left out, and so is their scattering of phonons. That scattering would lower the lattice's part, above all where the spins are disordered. In our test at 300 K, MnF₂, MnO and MnTe, and NiO and Fe₂O₃ with a U, came out at 0.7 to 1.4 times their measured conductivities, but Cr₂O₃ at 3.4 times.", "The conductivity would be 8% higher without four-phonon scattering, and 1% lower in the relaxation-time approximation.", "Our own correction for the longest sound waves, which phono3py's mesh samples poorly, gives 14% of the conductivity.", "The grains' walls are taken to scatter every phonon. The conductivity in grains includes 0.14 W/(m K) of tunnelling, which was calculated again with the walls' scattering added to the modes' widths.", "Tunnelling isn't calculated again for the mean values without four-phonon scattering and with one isotope of each element, but is held at 0.14 W/(m K).", "By the fitted force constants, the lowest optical mode at Γ is 94 cm⁻¹, with 68% of its kinetic energy on Se (54% on Se2 and 14% on Se1) and 32% on Cr; and the lowest mode of the waves that double the cell, at L, is 50 cm⁻¹, moving the atoms mostly across the wavevector, with 72% of its kinetic energy on Se (46% on Se2 and 26% on Se1) and 28% on Cr. A mode can be low because its atoms are heavy, so these shares needn't show which atom is held most loosely.", "A separate calculation of its harmonic spectrum, by frozen waves, found no imaginary mode at its own wavevectors.", "The remaining notes are on the crystal's structure and ground state.", "Without a U, the gap in r²SCAN of a compound with moments on an open d shell can be several times too narrow."]}, "run_times": {"this_property": ["Drawing of randomly displaced supercells: 1 s on 4 vCPUs (AMD EPYC).", "r²SCAN single point, 34 runs (spin-polarised): from 36 s (78 atoms, 4 k-points) to 3.9 min (130 atoms, 12 k-points) on 16 vCPUs (AMD EPYC), summing to 57 min.", "PBEsol+U single point, 7 runs (26 atoms, spin-polarised): from 25 s to 80 s (both of those: 3×3×3 k-mesh) on 4 vCPUs (AMD EPYC), summing to 7.3 min.", "PBEsol+U single point (26 atoms, 128 k-points, spin-polarised): 30 s on 16 vCPUs (AMD EPYC).", "PBEsol+U search for the lowest filling of the orbitals (26 atoms, 4 k-points, spin-polarised, light settings): 14 s on 4 vCPUs (AMD EPYC).", "PBEsol+U relaxation (26 atoms, 36 k-points, spin-polarised, 5 steps): 31 s on 16 vCPUs (AMD EPYC).", "PBEsol+U single point with band energies, 2 runs (26 atoms, 72 k-points, spin-polarised): 20 s (bands at 3 k-points) and 60 s (bands at 45 k-points) on 16 vCPUs (AMD EPYC).", "phono3py and FourPhonon, phonon Boltzmann transport with three-phonon scattering and randomly sampled four-phonon processes, after a fit of force constants to given forces (13 atoms, 729 three-phonon q-points): 86 s on 16 vCPUs (AMD EPYC).", "Together these used 17 vCPU-hours."]}}